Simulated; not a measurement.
{"step": "Co(EtCp)* + H* → Co* + EtCpH*", "abbreviations": {"EtCpH": "1-ethylcyclopentadiene, C7H10", "EtCp": "ethylcyclopentadienyl, C7H9"}, "face": "Co(0001)", "about": "Part of a network of reactions for the thermal atomic layer deposition of Co on itself. The slab was cut from the crystal at rev-vdW-DF2's lattice (a = 2.478, c = 4.003 Å), and is 6.0 Å thick, with its lowest 50% of atoms held. It's a magnet in rev-vdW-DF2, with up to 1.7 μB on an atom, and the learned potentials that proposed its structures take no spin. In rev-vdW-DF2's tests of this slab with Cl, CO and an adatom, a finer k-mesh than the energies' moved an energy of adsorption by up to 0.02 eV (1.2%), a wider cell (where the site was the same) by 0.01 eV (0.7%), and more held layers by 0.02 eV (0.9%), where the percentages are of those energies' mean size. r²SCAN+rVV10 makes the clean slab a stronger magnet than rev-vdW-DF2 does (1.80 μB an atom against 1.67), and can stand apart on it: counted from CH₄ and H₂, it puts a C atom 0.67 eV higher, against at most 0.13 on the pure metals without spin.", "method": "Plane-wave PAW DFT in our DFT code. rev-vdW-DF2 made the structures and vibrations, from starts that learned potentials proposed, and r²SCAN+rVV10, optB88-vdW and RPBE are single points on those structures. optB88-vdW is close kin to rev-vdW-DF2, so their agreement shows little, and RPBE has no dispersion, so it binds large fragments too weakly. A star marks what is adsorbed. Each fragment is alone in its cell on a clean face, where a film that grows is crowded and rough. Energies are electronic, with no zero-point energy unless they say so. The slab is Co64, with its lowest 32 atoms held, in a cell of 0.85 nm² by 25 Å, with a dipole correction. Its k-mesh is 2×2 shifted for structures and 3×3 shifted for energies, which are extrapolated from a Gaussian smearing of 0.2 eV. Each energy had a search for lower electronic states. rev-vdW-DF2's also tested for a magnet, and the other methods have spin only where it found one. Wavenumbers are with the slab held still, so by the reduced mass the stretch of a bond to one of its atoms is too low, by up to about half where that atom is much the lighter. Reactants and products are each at their lowest found, and apart, from runs that aren't among those timed here. Atoms count as bonded within 1.22 times the sum of their covalent radii plus 0.1 Å, and hollows of different stacking aren't told apart.", "search": "The learned potential PET-MAD began 64 scans, and refined the lowest. Another learned potential climbed from 32 copies of the lowest tops. DFT tried 2 of the lowest paths, and a lower one may exist. Moves between sites and conformers are taken to be faster than the step. One calculator jumped between all these structures, which is the likely cause of any warning on its trajectory's energy.", "known_errors": ["Against 15 barriers of small molecules on Ru, Rh, Ir and NiAl, derived from measurements (three are those of functionals that match molecular beams, one of them RPBE), the mean absolute error was 0.41 eV (46% of the mean size) in rev-vdW-DF2, 0.50 (55%) in r²SCAN+rVV10, 0.35 (39%) in optB88-vdW and 0.16 (18%) in RPBE. On average rev-vdW-DF2 put the 7 from the gas 0.56 eV (77%) too low, the 5 splittings on the surface 0.29 eV (31%) too low and the 3 recombinations 0.28 eV (22%) too high. In rev-vdW-DF2, 29 differences between them of over 0.2 eV (0.87 on average) were 58% off, and 86% had the right sign. So rev-vdW-DF2 missed our pass mark (0.2 eV and 25%, with differences under 50% off and 85% right in sign). RPBE met it. Trends between faces are barely tested. No measured case had a halogen, a precursor or a large ligand, or was on Mo or a silicide.", "In all 26 whole reactions that were checked against tabulated enthalpies (of metal halides, carbonyls and RuO₄), all four methods put the way from the gaseous precursor to the film too far uphill, by a mean 1.6 to 1.9 eV a molecule (47% to 57% of the mean size). Their spread doesn't show this error, and how it's shared among the steps is unknown.", "A random 162 steps were searched again on PET-MAD alone, about three times as hard and from another seed. In rev-vdW-DF2 its top was over 0.1 eV lower (about 14% of a typical barrier) in 24, and that much higher in 11. Only 10 of the lower ones were converged saddles that lead to the products, and those were at most 0.5 eV lower.", "As a test of the program alone, VASP made r²SCAN+rVV10 single points on the same structures for 1099 steps of smaller fragments without spin. Its barriers differed from our DFT code's by a mean 0.004 eV (0.6% of their mean size), and by at most 0.03."], "outcome": "On the lowest proposed path DFT couldn't converge this step's saddle, so the barrier is only an estimate, which may be too high or too low. The top is no stationary point: DFT relaxed it with its reacting coordinates held where PET-MAD's path was highest, and with springs on any other bond within the adsorbate that was about to part. Its distances from the slab were held too, as a first relaxation slid away from that point or was otherwise unsound. ", "reaction_energy_eV": {"rev-vdW-DF2": 0.81, "r²SCAN+rVV10": 0.79, "optB88-vdW": 0.9, "RPBE": 1.36, "range": "0.57 eV, 59% of their mean size (0.11 eV without RPBE)", "signs": "agree"}, "in_rev-vdW-DF2": {"apart": {"Co(EtCp)*": "Co to 3 Co", "H*": "H to 3 Co", "Co*": "Co to 3 Co", "EtCpH*": "C to 1 Co (×3); C to 2 Co"}, "at_the_top": {"bonds_to_the_slab_Å": {"Co1–Co(s)": [2.13, 2.16, 2.32], "C9–Co(s)": [2.23, 2.28], "C12–Co(s)": [1.99], "C14–Co(s)": [2.0], "C16–Co(s)": [1.93]}, "own_bonds_Å": {"C2–C6": 1.52, "C6–C9": 1.53, "C9–C10": 1.55, "C10–C12": 1.52, "C12–C14": 1.48, "C9–C16": 1.5, "C14–C16": 1.47, "Co1–H18": 1.77}, "bader_charge_e": -0.48, "bader_charges_e": {"Co1": 0.13, "C2": 0.0, "C6": 0.05, "C9": -0.18, "C10": 0.02, "C12": -0.14, "C14": -0.16, "C16": -0.16}, "work_function_eV": {"clean": 5.21, "with_it": 3.82}, "d_band_centre_of_the_bonded_atoms_when_clean_eV": -1.39, "moment_of_the_cell_μB": {"clean": 106.89, "with_it": 106.69}, "largest_move_of_a_slab_atom_Å": 0.18}}, "run_times": ["a search for a fragment's poses with the learned potential PET-MAD (81 atoms): 795 s on 16 vCPUs (AMD EPYC).", "a search for a step's saddles with the learned potential PET-MAD (82 atoms): 4,406 s on 16 vCPUs (AMD EPYC).", "rev-vdW-DF2 search for a saddle and its ends in our DFT code, with the learned potential PET-MAD choosing the steps (82 atoms): 7,299 s on 16 vCPUs (Intel Xeon).", "rev-vdW-DF2 relaxation of a slab in our DFT code (64 atoms): 82 s on 16 vCPUs (Intel Xeon).", "rev-vdW-DF2 single point on a slab in our DFT code, with a search for lower electronic states, 3 runs (64 to 82 atoms): 125 to 431 s each on 16 vCPUs (AMD EPYC, Intel Xeon).", "r²SCAN+rVV10 single point on a slab in our DFT code, with a search for lower electronic states, 2 runs (64 to 82 atoms): 301 to 353 s each on 16 vCPUs (AMD EPYC, Intel Xeon).", "optB88-vdW single point on a slab in our DFT code, with a search for lower electronic states, 2 runs (64 to 82 atoms): 136 to 205 s each on 16 vCPUs (AMD EPYC).", "RPBE single point on a slab in our DFT code, with a search for lower electronic states, 2 runs (64 to 82 atoms): 103 to 331 s each on 16 vCPUs (AMD EPYC, Intel Xeon).", "searches for saddles and their ends with a learned potential, and not DFT (82 atoms): 15 s on one shared H100.", "rev-vdW-DF2 relaxation of a held top in our DFT code, with the learned potential PET-MAD choosing the steps (82 atoms): 107 s on 16 vCPUs (AMD EPYC).", "rev-vdW-DF2 force constants of an adsorbate by finite differences in our DFT code, 3 runs (82 atoms): 850 to 2,145 s each on 16 vCPUs (AMD EPYC, Intel Xeon)."]}